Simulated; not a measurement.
{"formula": "LaIn(PO4)2", "space_group": "P-3", "property": "band gap", "method": {"name": "HSE06, without phonons or spin–orbit coupling, but for the values that name the coupling", "program": "dft"}, "structure": {"cell": {"a": 5.008, "c": 7.201}, "sites": [["La", "1a", 0, 0, 0], ["In", "1b", 0, 0, 0.5], ["P", "2d", "1/3", "2/3", 0.2328], ["O", "2d", "1/3", "2/3", 0.0204], ["O", "6g", 0.0872, 0.3438, 0.2981]], "relaxed_in": "r²SCAN", "starting_structure": "a calculated one from the Alexandria database"}, "values": {"band_gap_eV": 6.28, "gap_type": "indirect", "valence_top_at": "A", "conduction_bottom_at": "Γ", "least_direct_gap_eV": 6.57, "least_direct_gap_at": "Γ", "band_gap_with_spin_orbit_eV": 6.21}, "ground_state": {"method": "r²SCAN", "program": "dft", "energy_above_hull_meV_per_atom": 57, "band_gap_eV": 4.83, "magnetic_order": "none"}, "notes_on_the_results": {"notes": ["The gap with spin–orbit coupling is HSE06's, less the 0.07 eV that the coupling takes from the gap in r²SCAN on this structure."], "on_the_method": {"known_error": "In our tests on 19 crystals other than halides to which it gave over 6 eV, HSE06 missed the measured gap, mostly an edge of absorption, by 0.65 eV on average, and was usually too narrow."}}, "run_times": {"this_property": ["HSE06 single point with band energies (12 atoms, 36 k-points, bands at 3 k-points): 12 s on 16 vCPUs (AMD EPYC).", "r²SCAN+SOC single point with band energies (12 atoms, 72 k-points, with a search for the band edges over many further k-points): 10 s on 16 vCPUs (AMD EPYC).", "Together these used 5.9 vCPU-minutes.", "Of these, the runs added for a study of the band edges with spin–orbit coupling (methods run: r²SCAN+SOC) used 2.7 vCPU-minutes.", "A calculation may also rest on runs that weren't added for it."]}}